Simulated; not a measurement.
{"formula": "Cu2PtGa", "space_group": "F-43m", "property": "plasma frequency and Fermi velocity", "method": {"name": "r²SCAN", "program": "The DFT code and BoltzTraP2 26.3.1", "known_error": "In our tests on 28 metals, its plasma frequencies missed the measured ones by 13% in the median and were mostly too high, most of all in the magnets Fe and FeSn, at 1.7 and 2.6 times the measured."}, "notes": ["BoltzTraP2 interpolated the bands from 145 irreducible k-points. The sums over the Fermi surface are at 300 K, without spin–orbit coupling. The plasma frequency is Drude's, unscreened. All electrons are taken to have one mean free path λ, which isn't calculated. Correlations that make electrons heavier are left out."], "caution": "The crystal's structure or ground state is in some doubt; see the notes after the results.", "structure": {"cell": {"a": 5.956}, "sites": [["Cu", "4a", 0, 0, 0], ["Cu", "4c", 0.25, 0.25, 0.25], ["Pt", "4b", 0.5, 0.5, 0.5], ["Ga", "4d", 0.75, 0.75, 0.75]], "relaxed_in": "r²SCAN", "starting_structure": "a calculated one from the Open Quantum Materials Database"}, "values": {"plasma_frequency_eV": 8.35, "rms_fermi_velocity_1e5_m_per_s": 10.7, "resistivity_times_mean_free_path_1e-16_ohm_m2": 7.55}, "ground_state": {"method": "r²SCAN", "program": "dft", "energy_above_hull_meV_per_atom": 43, "magnetic_order": "none"}, "notes_on_the_results": {"notes": ["On their own k-mesh, these sums have 0.31 states per eV and atom at the Fermi level.", "The remaining notes are on the crystal's structure and ground state.", "Another structure of this formula, one from Alexandria in space group I-4m2, lies 29 meV per atom below the crystal."]}, "run_times": {"this_property": ["r²SCAN single point with band energies, 3 runs (4 atoms, 1,024 k-points): from 7 s (bands at 56 k-points) to 29 s (bands at 320 k-points) on 4 vCPUs (Intel Xeon), summing to 46 s.", "BoltzTraP2, band interpolation and Boltzmann transport, 2 runs (4 atoms, 3 bands): 7 s (56 irreducible k-points) and 10 s (145 irreducible k-points) on 4 vCPUs (AMD EPYC).", "Together these used 4.2 vCPU-minutes."]}}